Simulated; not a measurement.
{"formula": "V5Ru6Zn", "space_group": "Cmmm", "property": "magnetic moments under pressure", "method": {"name": "r²SCAN, from cells of slightly less and more volume with the shape and atoms relaxed, at 0 K", "program": "dft", "known_error": "In our tests of r²SCAN on three strongly magnetic metals, the net moment's fall with pressure was within 12% of the measured one in two of them, but three times too small in YFe₂, and in 29 crystals whose d ln m/d ln V was 1 or more, another meta-GGA found no magnetic order in half, and typically differed by a factor of two in the rest."}, "notes": ["The remaining notes are on the crystal's structure and ground state.", "r²SCAN can give a metal moments that are too large, or that the real one lacks, and can choose the wrong order."], "structure": {"cell": {"a": 4.21, "b": 12.673, "c": 5.989}, "sites": [["V", "2a", 0, 0, 0], ["V", "4i", 0, 0.3303, 0], ["V", "4j", 0, 0.3386, 0.5], ["Ru", "4l", 0, 0.5, 0.2466], ["Ru", "8n", 0, 0.1683, 0.2524], ["Zn", "2d", 0, 0, 0.5]], "relaxed_in": "r²SCAN", "starting_structure": "a guess, made by putting other elements into another crystal's structure, and relaxing or resizing it with learned potentials"}, "values": {"log_moment_slope_with_log_volume": 5.53, "hydrostatic_bulk_modulus_GPa": 255}, "ground_state": {"method": "r²SCAN", "program": "dft", "energy_above_hull_meV_per_atom": 14, "magnetic_order": "ferromagnetic"}, "notes_on_the_results": {"notes": ["With 2% less and more volume (steps of 0.02 in ln V), and the shape and atoms relaxed, in the same magnetic order, the pressure changes by +5.35 and −4.86 GPa, which is a bulk modulus of 255 GPa. Each 1% of volume changes a by 0.32%, b by 0.34% and c by 0.34%.", "The integral of the spin density's size, which is 0.31 μB per atom, changes by −10.35% when squeezed and by +11.78% when stretched, so d ln m/d ln V is 5.53. The net moment changes by −0.138 and +0.145 μB per formula unit."]}, "run_times": {"this_property": ["r²SCAN relaxation in a fixed cell, 6 runs (12 atoms, 540 k-points, spin-polarised): from 28 s (3 steps) to 97 s (4 steps) on 16 vCPUs, summing to 4.9 min."]}}